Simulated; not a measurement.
{"formula": "SrAl2Si2O8", "space_group": "C2/c", "property": "core-level binding energy in X-ray photoemission", "of": {"line": "Si 2p3/2"}, "method": {"name": "HSE06 without the valence electrons' spin–orbit coupling, with a core electron taken out of one atom in a supercell of 52 atoms, and the valence electrons relaxed (ΔSCF)", "program": "dft", "known_error": "In our tests without moments, this calculation in HSE06 missed 25 measured lines of B to Ti by 0.45 eV on average, mostly on the low side."}, "notes": ["The hole leaves the supercell charged. The DFT code adds 0.91 eV for its periodic images, with the electrons' permittivity of 2.5 that it gives in r²SCAN.", "Counted from the valence band's top, an energy tells as much of that top as of the atom's charge, and a spectrum that is counted from the Fermi level would lie higher.", "The sites of Si are numbered as the structure lists them, and a value without a site is the mean over its atoms.", "The energies are the calculation's own, with no measured line to set their scale. In the supercell, the DFT code's search for a lower state of the electrons was off. Satellites, vibrations and surfaces are left out.", "The remaining notes are on the crystal's structure and ground state.", "A real form can lie above another if it is made at high pressure or temperature. DFT can also misrank two forms, as r²SCAN puts rutile above anatase, and hcp Co above bcc.", "The gap in r²SCAN is typically 20 to 30% too narrow, by our tests."], "values": {"binding_energy_from_the_valence_band_top_eV": 98.39, "binding_energy_from_the_valence_band_top_by_site_eV": {"Si1": 98.35, "Si2": 98.42}, "counted_from": "the valence band's top"}, "structure": {"cell": {"a": 13.088, "b": 13, "c": 8.405, "beta": 99.95}, "sites": [["Sr", "8f", 0.1847, 0.2473, 0.202], ["Al", "8f", 0.0799, 0.3704, 0.5231], ["Al", "8f", 0.1332, 0.0728, 0.8863], ["Si", "8f", 0.0786, 0.1371, 0.5126], ["Si", "8f", 0.1416, 0.4237, 0.8992], ["O", "8f", 0.0461, 0.1319, 0.9948], ["O", "8f", 0.0545, 0.3742, 0.9923], ["O", "8f", 0.1078, 0.25, 0.4473], ["O", "8f", 0.1196, 0.0593, 0.3876], ["O", "8f", 0.1318, 0.4532, 0.3952], ["O", "8f", 0.1386, 0.1242, 0.6969], ["O", "8f", 0.1437, 0.3754, 0.7224], ["O", "8f", 0.2498, 0.3785, 0.0042]], "relaxed_in": "r²SCAN", "starting_structure": "a calculated one from the Materials Project"}, "ground_state": {"method": "r²SCAN", "program": "dft", "energy_above_hull_meV_per_atom": 9, "magnetic_order": "none"}, "notes_on_the_results": {"notes": ["The same calculation in plain r²SCAN gives a mean of 100.96 eV. Part of that difference is the core's own, and alike in all of the element's crystals.", "The remaining notes are on the crystal's structure and ground state.", "The crystal lies 9 meV per atom above another structure of this formula, one from OQMD in space group P2_1/c."]}, "run_times": {"this_property": ["HSE06 single point (52 atoms, 9 k-points): 35 s on 16 vCPUs (AMD EPYC).", "r²SCAN DFPT permittivity and Born charges with their ground state (52 atoms, 18 k-points, further k-points of its own for the field's response): 41 s on 16 vCPUs (AMD EPYC).", "pydefect, image-charge correction: 2 s on 4 vCPUs (AMD EPYC).", "HSE06 ΔSCF core-level binding energy from a ground state and a spin-polarised core-hole run, 2 runs (52 atoms, 9 k-points): 22 to 34 min each on 16 vCPUs (AMD EPYC).", "r²SCAN single point (52 atoms, 9 k-points): 16 s on 4 vCPUs (AMD EPYC).", "r²SCAN ΔSCF core-level binding energy from a ground state and a spin-polarised core-hole run, 2 runs (52 atoms, 9 k-points): 45 to 49 s each on 16 vCPUs (AMD EPYC).", "Together these used 16 vCPU-hours."]}}